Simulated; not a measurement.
{"material": "amorphous SiO₂/largely crystalline HfO₂ with an oxide layer of 75% Sn and 25% Na", "family": "dipole layers between amorphous silica and largely crystalline hafnia", "design": {"dopant": "Na", "codopant": "Sn", "share": 75}, "added_cations_1e14_per_cm2": {"Na": 1.81, "Sn": 5.44}, "method": "Learned potentials made this structure. NEP89 quenched the two films, and PET-MAD relaxed them, and then, with every mass set to 25 u, melted the middle of the stack at 5000 K, held it at 3200 K for 4.5 ps, cooled it to 1400 K in 9 ps and then to 100 K, and relaxed it. r²SCAN at 500 eV (PAW, Γ point, dipole correction) then relaxed it for up to 12 steps, towards 0.12 eV/Å. Atoms tagged 0 stayed where the potentials put them, and those tagged 2 moved as one body. The undoped stacks' and crystalline oxides' values were calculated beforehand in the DFT code, with the same PAW files. A threshold shift is the vacuum step of a blank, which is the same stack with a layer of HfO₂, less this stack's.", "check_against_measurements": "This method missed its check: for six elements, differences between mean shifts were 0.32 V off, where 0.25 was allowed and predicting no change gives 0.44. That supports a large change's direction, and not its size. The other quantities are unchecked. No measured shift was compared for Na. No measured shift was compared for Sn.", "limits": "There is no silicon channel, gate metal or fixed charge, and the layer was put at the interface by hand. The potentials have no explicit long-range electrostatics. PET-MAD's energies favour large dipoles more than r²SCAN's do, so it probably exaggerates differences between layers. The slab's free faces can set its gap. The melt's height is fixed by an assumed volume for each oxide, which the added thickness mostly repeats.", "note": "This is one small glass. Its step scatters from glass to glass by 0.6 to 1.2 V, depending on the layer, so only the mean of many is a prediction. A state's shares are as the DFT code divides it among the atoms, and another division would give other shares.", "zero_of_the_shifts": "The blank only adds HfO₂ to HfO₂, which should shift nothing, yet its vacuum step lies 0.26 ± 0.05 V from that of the stack with no layer, for an unknown cause. So the zero of these shifts is unsure by about that much, and those from the blank were mostly more negative than the measured ones.", "threshold_shift_of_all_cells_V": {"mean": -0.454, "standard_error": 0.077, "cells": 123, "mean_from_the_stack_with_no_layer": -0.196}, "r2SCAN": {"vacuum_step_hafnia_less_silica_eV": -1.387, "slab_gap_eV": 1.908, "highest_filled_state_shares": {"O": 0.93, "Si": 0.05, "Hf": 0.0, "Sn": 0.0, "Na": 0.01}, "lowest_empty_state_shares": {"O": 0.58, "Si": 0.02, "Hf": 0.08, "Sn": 0.31, "Na": 0.01}, "threshold_shift_V": -0.113, "largest_force_left_eV_per_angstrom": 0.099, "dopants": {"Na": {"effective_coordination_number": 4.01, "oxygen_bond_angstrom": 2.377, "share_of_its_oxygens_on_Si": 0.78, "share_of_its_oxygens_on_Hf": 0.22}, "Sn": {"effective_coordination_number": 4.67, "oxygen_bond_angstrom": 2.011, "share_of_its_oxygens_on_Si": 0.35, "share_of_its_oxygens_on_Hf": 0.52}}, "Si_O_Si_bridges": 43, "oxygens_on_one_Si": 10, "O_O_bonds": 0}, "structure_from_the_learned_potentials": {"cell_angstrom": [10.5, 10.5, 29.0], "elements": "O Si O O O O Si O O O Si O O O Si O O Si O Si O Si O O O Si O Si Si O Si Si O O O O Si O O O O O Si O O O O O Si Si Si Si O O O O O O O O Si O O Si Si Si O O Si O Si O O Hf O Hf Hf Hf Hf O Hf O Hf Hf O O Hf O Hf O Hf O Hf O O Hf O O O Hf O Hf O O O O O O O O O O Hf O O O O O O O O O O O Hf Hf Hf O Hf O O Hf O O O O Hf O Hf O Hf O O O O O Sn O Sn O Sn O O Sn Sn Na Na O O O O O Sn O O", "tags": "010100001001101001000101011101000010001111011110110101011011111010010011112211221221121212112222111112212221122121222111122212211112121112222121111111111111111111111", "positions_angstrom": [[2.121, 7.28, 5.212], [6.768, 9.174, 9.799], [10.264, 1.556, 7.947], [6.645, 4.185, 13.772], [2.691, 8.242, 7.702], [8.355, 8.876, 6.767], [4.831, 10.38, 6.096], [0.05, 10.174, 5.987], [7.088, 2.254, 11.811], [6.27, 8.581, 8.335], [0.687, 0.964, 6.724], [2.868, 9.057, 10.707], [1.604, 2.393, 9.679], [10.127, 7.461, 5.584], [2.706, 7.445, 10.83], [0.096, 8.623, 7.999], [5.405, 4.219, 6.362], [4.762, 5.167, 10.101], [1.073, 3.748, 7.552], [0.381, 2.865, 8.707], [3.674, 9.359, 5.518], [10.219, 4.731, 11.026], [3.021, 3.514, 5.689], [0.402, 10.281, 13.328], [0.8, 4.905, 5.229], [6.125, 3.428, 12.379], [9.838, 4.506, 12.613], [3.565, 1.659, 13.0], [0.868, 6.426, 5.796], [5.827, 4.549, 11.197], [1.425, 3.586, 5.977], [3.498, 0.993, 8.319], [4.831, 1.484, 5.622], [4.603, 10.494, 7.689], [7.364, 0.162, 10.093], [6.742, 6.724, 6.605], [9.913, 8.779, 6.537], [4.023, 2.496, 7.921], [3.668, 0.779, 9.897], [1.366, 4.655, 11.087], [8.188, 0.005, 12.707], [9.512, 6.16, 10.706], [6.857, 8.356, 6.849], [4.03, 6.55, 10.589], [2.121, 7.28, 12.3], [9.93, 3.825, 9.658], [7.835, 8.081, 10.294], [1.055, 6.288, 7.415], [2.789, 7.062, 13.739], [8.586, 7.264, 11.463], [1.317, 7.613, 8.305], [9.424, 9.569, 13.271], [0.813, 2.128, 5.574], [9.076, 9.198, 14.813], [2.126, 0.716, 7.466], [4.119, 0.26, 12.349], [3.646, 3.994, 10.114], [6.137, 9.443, 5.853], [9.567, 1.425, 10.952], [1.5, 7.154, 9.81], [4.102, 10.074, 10.897], [2.826, 1.205, 14.348], [2.071, 5.722, 14.236], [5.452, 5.758, 6.976], [8.118, 1.022, 11.326], [3.242, 7.932, 6.184], [4.287, 6.706, 6.369], [5.401, 9.189, 10.672], [4.372, 2.923, 6.378], [5.309, 5.519, 8.582], [2.314, 3.39, 10.763], [9.575, 8.279, 12.289], [2.667, 8.498, 14.596], [7.795, 5.476, 18.145], [2.562, 3.341, 21.766], [4.312, 4.755, 22.252], [4.406, 5.811, 18.474], [9.631, 2.993, 19.675], [4.312, 10.002, 22.266], [6.067, 5.867, 21.972], [5.91, 8.517, 19.718], [9.561, 3.338, 21.77], [0.812, 4.753, 22.252], [2.616, 8.812, 19.659], [9.26, 6.777, 18.003], [2.562, 0.615, 21.97], [0.602, 0.109, 18.101], [4.311, 8.629, 23.738], [9.761, 8.017, 16.349], [7.808, 3.38, 23.725], [4.596, 0.645, 17.481], [5.885, 4.267, 18.036], [9.563, 2.087, 23.354], [2.561, 8.589, 21.782], [4.309, 3.383, 23.723], [0.813, 10.001, 22.266], [4.806, 2.694, 13.027], [7.378, 4.93, 16.147], [7.836, 1.893, 20.013], [0.751, 5.752, 18.145], [6.448, 1.736, 17.948], [7.814, 4.753, 22.256], [0.812, 6.187, 23.783], [7.623, 9.625, 20.17], [4.313, 0.944, 23.783], [6.059, 3.343, 21.768], [6.06, 8.59, 21.783], [0.693, 4.484, 20.059], [7.867, 4.459, 19.928], [0.813, 0.943, 23.784], [0.815, 3.382, 23.723], [9.26, 9.568, 17.753], [2.563, 7.334, 23.362], [4.394, 4.447, 20.16], [7.818, 6.187, 23.786], [9.562, 0.61, 21.975], [6.064, 0.616, 21.972], [1.551, 7.303, 18.923], [9.447, 1.529, 18.125], [4.18, 2.06, 19.173], [0.915, 9.868, 20.009], [9.564, 5.865, 21.968], [9.56, 8.587, 21.781], [4.312, 6.188, 23.782], [6.024, 2.969, 19.649], [7.811, 10.001, 22.268], [6.063, 2.091, 23.353], [9.585, 4.078, 17.876], [2.574, 3.252, 19.653], [6.073, 9.753, 18.098], [4.407, 6.901, 13.847], [2.563, 2.092, 23.352], [4.148, 7.336, 19.719], [2.561, 5.867, 21.967], [4.129, 6.832, 16.862], [4.698, 2.198, 16.129], [7.82, 0.295, 18.615], [7.813, 0.942, 23.788], [9.564, 7.333, 23.362], [0.813, 8.628, 23.738], [6.064, 7.336, 23.363], [4.777, 9.986, 15.814], [7.808, 8.627, 23.739], [7.952, 2.038, 15.66], [0.385, 3.646, 15.271], [0.91, 9.168, 16.48], [6.367, 3.17, 16.167], [7.45, 6.671, 12.434], [4.713, 8.064, 15.477], [6.66, 7.636, 15.322], [7.262, 6.055, 14.284], [9.17, 6.494, 14.783], [0.705, 1.139, 16.256], [9.751, 2.547, 16.33], [0.179, 5.285, 14.302], [6.993, 10.382, 14.747], [0.986, 0.494, 11.128], [1.042, 2.019, 19.247], [2.472, 2.394, 12.035], [4.382, 9.816, 20.183], [0.63, 6.432, 16.31], [2.6, 4.692, 18.205], [1.594, 10.283, 14.92], [6.414, 6.781, 18.729], [2.76, 10.253, 18.054]]}, "structure_after_r2SCAN": {"cell_angstrom": [10.5, 10.5, 29.0], "elements": "O Si O O O O Si O O O Si O O O Si O O Si O Si O Si O O O Si O Si Si O Si Si O O O O Si O O O O O Si O O O O O Si Si Si Si O O O O O O O O Si O O Si Si Si O O Si O Si O O Hf O Hf Hf Hf Hf O Hf O Hf Hf O O Hf O Hf O Hf O Hf O O Hf O O O Hf O Hf O O O O O O O O O O Hf O O O O O O O O O O O Hf Hf Hf O Hf O O Hf O O O O Hf O Hf O Hf O O O O O Sn O Sn O Sn O O Sn Sn Na Na O O O O O Sn O O", "tags": "010100001001101001000101011101000010001111011110110101011011111010010011112211221221121212112222111112212221122121222111122212211112121112222121111111111111111111111", "positions_angstrom": [[2.121, 7.28, 5.212], [6.813, 9.147, 9.77], [10.264, 1.556, 7.947], [6.672, 4.04, 13.662], [2.691, 8.242, 7.702], [8.355, 8.876, 6.767], [4.831, 10.38, 6.096], [0.05, 10.174, 5.987], [7.076, 2.14, 11.71], [6.27, 8.581, 8.335], [0.687, 0.964, 6.724], [2.93, 8.987, 10.693], [1.614, 2.37, 9.657], [10.127, 7.461, 5.584], [2.717, 7.385, 10.816], [0.096, 8.623, 7.999], [5.405, 4.219, 6.362], [4.766, 5.117, 10.078], [1.073, 3.748, 7.552], [0.381, 2.865, 8.707], [3.674, 9.359, 5.518], [10.22, 4.668, 11.005], [3.021, 3.514, 5.689], [0.442, 10.131, 13.226], [0.8, 4.905, 5.229], [6.124, 3.313, 12.276], [9.833, 4.415, 12.577], [3.563, 1.578, 12.975], [0.868, 6.426, 5.796], [5.855, 4.462, 11.125], [1.425, 3.586, 5.977], [3.498, 0.993, 8.319], [4.831, 1.484, 5.622], [4.603, 10.494, 7.689], [7.458, 0.12, 9.988], [6.742, 6.724, 6.605], [9.913, 8.779, 6.537], [4.023, 2.496, 7.921], [3.672, 0.741, 9.895], [1.366, 4.601, 11.073], [8.237, -0.087, 12.584], [9.519, 6.084, 10.651], [6.857, 8.356, 6.849], [4.04, 6.489, 10.595], [2.115, 7.193, 12.273], [9.911, 3.782, 9.644], [7.86, 8.026, 10.23], [1.055, 6.288, 7.415], [2.862, 6.868, 13.655], [8.593, 7.185, 11.387], [1.317, 7.613, 8.305], [9.447, 9.462, 13.17], [0.813, 2.128, 5.574], [9.044, 9.073, 14.69], [2.126, 0.716, 7.466], [4.134, 0.19, 12.331], [3.65, 3.948, 10.114], [6.137, 9.443, 5.853], [9.616, 1.424, 10.929], [1.5, 7.136, 9.802], [4.139, 10.028, 10.873], [2.811, 1.07, 14.3], [2.192, 5.477, 14.084], [5.452, 5.758, 6.976], [8.171, 0.964, 11.241], [3.242, 7.932, 6.184], [4.287, 6.706, 6.369], [5.482, 9.198, 10.694], [4.372, 2.923, 6.378], [5.309, 5.519, 8.582], [2.32, 3.341, 10.759], [9.598, 8.174, 12.202], [2.738, 8.287, 14.538], [7.811, 5.223, 17.97], [2.545, 3.014, 21.539], [4.295, 4.429, 22.025], [4.402, 5.531, 18.256], [9.614, 2.696, 19.463], [4.295, 9.676, 22.039], [6.05, 5.541, 21.745], [5.895, 8.234, 19.5], [9.544, 3.011, 21.543], [0.795, 4.426, 22.025], [2.622, 8.53, 19.427], [9.282, 6.502, 17.813], [2.545, 0.289, 21.743], [0.591, -0.164, 17.916], [4.294, 8.302, 23.51], [9.73, 7.802, 16.174], [7.791, 3.053, 23.498], [4.604, 0.423, 17.238], [5.895, 4.005, 17.808], [9.546, 1.76, 23.127], [2.544, 8.262, 21.555], [4.292, 3.057, 23.496], [0.796, 9.674, 22.039], [4.808, 2.612, 12.956], [7.449, 4.717, 15.984], [7.819, 1.59, 19.799], [0.754, 5.472, 17.945], [6.454, 1.482, 17.712], [7.797, 4.426, 22.029], [0.795, 5.86, 23.556], [7.602, 9.326, 19.94], [4.296, 0.618, 23.556], [6.042, 3.016, 21.541], [6.043, 8.264, 21.556], [0.682, 4.192, 19.832], [7.845, 4.152, 19.722], [0.796, 0.616, 23.557], [0.798, 3.055, 23.496], [9.241, 9.289, 17.586], [2.546, 7.007, 23.134], [4.388, 4.15, 19.932], [7.801, 5.86, 23.559], [9.545, 0.283, 21.748], [6.047, 0.289, 21.745], [1.552, 7.021, 18.688], [9.432, 1.246, 17.913], [4.173, 1.786, 18.931], [0.916, 9.571, 19.789], [9.546, 5.539, 21.741], [9.543, 8.26, 21.554], [4.295, 5.862, 23.554], [6.023, 2.691, 19.424], [7.794, 9.674, 22.041], [6.046, 1.764, 23.126], [9.57, 3.792, 17.679], [2.569, 2.971, 19.425], [6.03, 9.491, 17.885], [4.486, 6.738, 13.706], [2.546, 1.765, 23.125], [4.133, 7.048, 19.498], [2.544, 5.541, 21.74], [4.167, 6.618, 16.681], [4.737, 1.994, 15.904], [7.791, 0.012, 18.398], [7.796, 0.615, 23.56], [9.547, 7.007, 23.134], [0.796, 8.302, 23.51], [6.047, 7.01, 23.136], [4.861, 9.805, 15.555], [7.791, 8.301, 23.512], [7.974, 1.851, 15.433], [0.414, 3.433, 15.14], [0.883, 8.917, 16.296], [6.394, 2.978, 15.939], [7.437, 6.592, 12.335], [4.811, 7.871, 15.346], [6.748, 7.415, 15.273], [7.332, 5.888, 14.153], [9.225, 6.34, 14.61], [0.71, 0.901, 16.086], [9.766, 2.296, 16.137], [0.279, 5.122, 14.241], [6.958, 10.288, 14.494], [1.008, 0.445, 11.049], [1.035, 1.733, 19.035], [2.472, 2.329, 12.02], [4.363, 9.526, 19.962], [0.656, 6.19, 16.109], [2.601, 4.419, 17.986], [1.648, 10.06, 14.796], [6.414, 6.494, 18.56], [2.765, 9.986, 17.807]]}, "run_times": ["melt and quench of 2 cells with the learned potential PET-MAD, 64 runs (165 atoms): 2,116 to 9,102 s each on 4 vCPUs (AMD EPYC, Intel Xeon).", "r²SCAN relaxation, 128 runs (165 atoms): 138 to 1,027 s each on 16 vCPUs (AMD EPYC, Intel Xeon).", "HSE06 single point, 4 runs (165 atoms): 750 to 912 s each on 16 vCPUs (Intel Xeon)."]}